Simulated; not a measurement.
{"formula": "AlTaO4", "space_group": "Pbcn", "property": "shifts of the vibrations at Γ with pressure", "method": {"name": "harmonic modes at Γ, from force constants by perturbation theory in r²SCAN, in cells with 2% less and more volume, with the shape and atoms relaxed", "program": "The DFT code, with our own scripts for the modes and their slopes", "known_error": "In our tests on 14 insulators without moments, half of 62 measured slopes, all under 10 cm⁻¹ per GPa, were met within 0.4, and nine in ten within 1.1."}, "notes": ["A Grüneisen parameter is −d ln ν/d ln V, and a slope is that times the frequency over the bulk modulus, both at zero pressure and 0 K.", "In our tests, two codes' Grüneisen parameters differed by up to 0.15 for lines above 170 cm⁻¹, and mostly by up to 0.4 for those from 90 to 150, and none under 90 was compared. For a line near 90 cm⁻¹ that pressure softens fast, they were −5.9 and −4.4.", "Polar modes are taken at their transverse frequencies.", "The values leave out spin–orbit coupling.", "The remaining notes are on the crystal's structure and ground state.", "In a wide-gap oxide of Ti, V, Nb, Ta, Mo or W, the gap in r²SCAN is typically 0 to 15% below the measured edge of absorption, by our tests."], "values": {"highest_mode_slope_cm-1_per_GPa": 4.2, "highest_mode_gruneisen_parameter": 1.28, "least_gruneisen_parameter_of_modes_from_50_cm-1": -0.77, "modes": [{"frequency_cm-1": 90, "symmetry": "B1g", "allowed_in": "Raman", "gruneisen_parameter": 1.4, "slope_cm-1_per_GPa": 0.5, "kinetic_energy_and_motion": "Ta 95%"}, {"frequency_cm-1": 109, "symmetry": "B1u", "allowed_in": "infrared", "gruneisen_parameter": 0.9, "slope_cm-1_per_GPa": 0.4, "kinetic_energy_and_motion": "Ta 59%, O 23%, Al 18%"}, {"frequency_cm-1": 116, "symmetry": "B3g", "allowed_in": "Raman", "gruneisen_parameter": 2.1, "slope_cm-1_per_GPa": 0.9, "kinetic_energy_and_motion": "Ta 96%"}, {"frequency_cm-1": 132, "symmetry": "B3u", "allowed_in": "infrared", "gruneisen_parameter": 1.1, "slope_cm-1_per_GPa": 0.6, "kinetic_energy_and_motion": "Ta 54%, O 26%, Al 20%"}, {"frequency_cm-1": 155, "symmetry": "Ag", "allowed_in": "Raman", "gruneisen_parameter": 0.6, "slope_cm-1_per_GPa": 0.3, "kinetic_energy_and_motion": "Ta 88%"}, {"frequency_cm-1": 164, "symmetry": "B2g", "allowed_in": "Raman", "gruneisen_parameter": 1.2, "slope_cm-1_per_GPa": 0.7, "kinetic_energy_and_motion": "Ta 87%"}, {"frequency_cm-1": 170, "symmetry": "B3g", "allowed_in": "Raman", "gruneisen_parameter": 1.01, "slope_cm-1_per_GPa": 0.7, "kinetic_energy_and_motion": "Ta 68%, O 20%"}, {"frequency_cm-1": 178, "symmetry": "B3u", "allowed_in": "infrared", "gruneisen_parameter": 3.26, "slope_cm-1_per_GPa": 2.2, "kinetic_energy_and_motion": "O 55%, Ta 43%"}, {"frequency_cm-1": 178, "symmetry": "Au", "allowed_in": "neither Raman nor infrared", "gruneisen_parameter": 1.12, "slope_cm-1_per_GPa": 0.8, "kinetic_energy_and_motion": "Ta 94%"}, {"frequency_cm-1": 191, "symmetry": "B1g", "allowed_in": "Raman", "gruneisen_parameter": 0.84, "slope_cm-1_per_GPa": 0.6, "kinetic_energy_and_motion": "Ta 84%"}, {"frequency_cm-1": 200, "symmetry": "B1u", "allowed_in": "infrared", "gruneisen_parameter": 1.94, "slope_cm-1_per_GPa": 1.5, "kinetic_energy_and_motion": "Ta 43%, O 42%"}, {"frequency_cm-1": 211, "symmetry": "B3g", "allowed_in": "Raman", "gruneisen_parameter": 2.26, "slope_cm-1_per_GPa": 1.8, "kinetic_energy_and_motion": "O 65%, Ta 26%"}, {"frequency_cm-1": 258, "symmetry": "B1g", "allowed_in": "Raman", "gruneisen_parameter": 0.33, "slope_cm-1_per_GPa": 0.3, "kinetic_energy_and_motion": "O 81%, Al 18%"}, {"frequency_cm-1": 276, "symmetry": "B1u", "allowed_in": "infrared", "gruneisen_parameter": -0.77, "slope_cm-1_per_GPa": -0.8, "kinetic_energy_and_motion": "O 78%, Ta 16%"}, {"frequency_cm-1": 286, "symmetry": "Au", "allowed_in": "neither Raman nor infrared", "gruneisen_parameter": 0.12, "slope_cm-1_per_GPa": 0.1, "kinetic_energy_and_motion": "O 85%"}, {"frequency_cm-1": 287, "symmetry": "B3u", "allowed_in": "infrared", "gruneisen_parameter": 0.37, "slope_cm-1_per_GPa": 0.4, "kinetic_energy_and_motion": "O 59%, Ta 25%, Al 16%"}, {"frequency_cm-1": 296, "symmetry": "Ag", "allowed_in": "Raman", "gruneisen_parameter": 0.08, "slope_cm-1_per_GPa": 0.1, "kinetic_energy_and_motion": "O 96%"}, {"frequency_cm-1": 296, "symmetry": "B2u", "allowed_in": "infrared", "gruneisen_parameter": 0.29, "slope_cm-1_per_GPa": 0.3, "kinetic_energy_and_motion": "O 73%, Ta 24%"}, {"frequency_cm-1": 336, "symmetry": "B3g", "allowed_in": "Raman", "gruneisen_parameter": 1.06, "slope_cm-1_per_GPa": 1.4, "kinetic_energy_and_motion": "Al 60%, O 38%"}, {"frequency_cm-1": 341, "symmetry": "Au", "allowed_in": "neither Raman nor infrared", "gruneisen_parameter": 0.64, "slope_cm-1_per_GPa": 0.8, "kinetic_energy_and_motion": "O 71%, Al 29%"}, {"frequency_cm-1": 344, "symmetry": "B1g", "allowed_in": "Raman", "gruneisen_parameter": 1.78, "slope_cm-1_per_GPa": 2.3, "kinetic_energy_and_motion": "Al 59%, O 26%, Ta 15%"}, {"frequency_cm-1": 357, "symmetry": "B1u", "allowed_in": "infrared", "gruneisen_parameter": 0.67, "slope_cm-1_per_GPa": 0.9, "kinetic_energy_and_motion": "O 72%, Al 27%"}, {"frequency_cm-1": 357, "symmetry": "B3u", "allowed_in": "infrared", "gruneisen_parameter": 0.8, "slope_cm-1_per_GPa": 1.1, "kinetic_energy_and_motion": "O 75%, Al 22%"}, {"frequency_cm-1": 358, "symmetry": "B1g", "allowed_in": "Raman", "gruneisen_parameter": 0.82, "slope_cm-1_per_GPa": 1.1, "kinetic_energy_and_motion": "O 95%"}, {"frequency_cm-1": 365, "symmetry": "B2g", "allowed_in": "Raman", "gruneisen_parameter": 0.48, "slope_cm-1_per_GPa": 0.7, "kinetic_energy_and_motion": "O 88%"}, {"frequency_cm-1": 386, "symmetry": "B3g", "allowed_in": "Raman", "gruneisen_parameter": 0.56, "slope_cm-1_per_GPa": 0.8, "kinetic_energy_and_motion": "O 86%"}, {"frequency_cm-1": 402, "symmetry": "B2u", "allowed_in": "infrared", "gruneisen_parameter": 0.9, "slope_cm-1_per_GPa": 1.4, "kinetic_energy_and_motion": "O 96%"}, {"frequency_cm-1": 411, "symmetry": "B3u", "allowed_in": "infrared", "gruneisen_parameter": 1.83, "slope_cm-1_per_GPa": 2.9, "kinetic_energy_and_motion": "Al 49%, O 48%; stretches Al–O"}, {"frequency_cm-1": 416, "symmetry": "B2g", "allowed_in": "Raman", "gruneisen_parameter": 1.52, "slope_cm-1_per_GPa": 2.4, "kinetic_energy_and_motion": "Al 72%, O 25%"}, {"frequency_cm-1": 421, "symmetry": "Ag", "allowed_in": "Raman", "gruneisen_parameter": 1.28, "slope_cm-1_per_GPa": 2.1, "kinetic_energy_and_motion": "Al 58%, O 35%"}, {"frequency_cm-1": 422, "symmetry": "B3g", "allowed_in": "Raman", "gruneisen_parameter": 2.01, "slope_cm-1_per_GPa": 3.2, "kinetic_energy_and_motion": "O 82%, Al 16%"}, {"frequency_cm-1": 424, "symmetry": "B1u", "allowed_in": "infrared", "gruneisen_parameter": 2.12, "slope_cm-1_per_GPa": 3.4, "kinetic_energy_and_motion": "O 57%, Al 37%; stretches Al–O"}, {"frequency_cm-1": 437, "symmetry": "B1u", "allowed_in": "infrared", "gruneisen_parameter": 2.42, "slope_cm-1_per_GPa": 4.0, "kinetic_energy_and_motion": "O 72%, Al 27%; stretches Ta–O"}, {"frequency_cm-1": 441, "symmetry": "Ag", "allowed_in": "Raman", "gruneisen_parameter": 1.34, "slope_cm-1_per_GPa": 2.2, "kinetic_energy_and_motion": "O 98%"}, {"frequency_cm-1": 442, "symmetry": "B1g", "allowed_in": "Raman", "gruneisen_parameter": 1.62, "slope_cm-1_per_GPa": 2.7, "kinetic_energy_and_motion": "O 96%; stretches Ta–O"}, {"frequency_cm-1": 446, "symmetry": "B2u", "allowed_in": "infrared", "gruneisen_parameter": 1.54, "slope_cm-1_per_GPa": 2.6, "kinetic_energy_and_motion": "Al 78%, O 19%; stretches Al–O"}, {"frequency_cm-1": 452, "symmetry": "B2g", "allowed_in": "Raman", "gruneisen_parameter": 1.47, "slope_cm-1_per_GPa": 2.5, "kinetic_energy_and_motion": "O 99%; stretches Al–O"}, {"frequency_cm-1": 455, "symmetry": "B1g", "allowed_in": "Raman", "gruneisen_parameter": 1.55, "slope_cm-1_per_GPa": 2.7, "kinetic_energy_and_motion": "O 87%"}, {"frequency_cm-1": 456, "symmetry": "B3u", "allowed_in": "infrared", "gruneisen_parameter": 1.36, "slope_cm-1_per_GPa": 2.4, "kinetic_energy_and_motion": "O 58%, Al 41%"}, {"frequency_cm-1": 468, "symmetry": "Au", "allowed_in": "neither Raman nor infrared", "gruneisen_parameter": 0.29, "slope_cm-1_per_GPa": 0.5, "kinetic_energy_and_motion": "O 83%, Al 17%"}, {"frequency_cm-1": 472, "symmetry": "Ag", "allowed_in": "Raman", "gruneisen_parameter": 0.96, "slope_cm-1_per_GPa": 1.7, "kinetic_energy_and_motion": "O 97%"}, {"frequency_cm-1": 481, "symmetry": "B3g", "allowed_in": "Raman", "gruneisen_parameter": 1.48, "slope_cm-1_per_GPa": 2.7, "kinetic_energy_and_motion": "O 98%; stretches Ta–O"}, {"frequency_cm-1": 494, "symmetry": "B1u", "allowed_in": "infrared", "gruneisen_parameter": 1.91, "slope_cm-1_per_GPa": 3.6, "kinetic_energy_and_motion": "O 56%, Al 42%; stretches Al–O"}, {"frequency_cm-1": 499, "symmetry": "B2g", "allowed_in": "Raman", "gruneisen_parameter": 0.43, "slope_cm-1_per_GPa": 0.8, "kinetic_energy_and_motion": "O 99%"}, {"frequency_cm-1": 506, "symmetry": "B3u", "allowed_in": "infrared", "gruneisen_parameter": 2.04, "slope_cm-1_per_GPa": 3.9, "kinetic_energy_and_motion": "O 88%; stretches Al–O and Ta–O"}, {"frequency_cm-1": 510, "symmetry": "B2u", "allowed_in": "infrared", "gruneisen_parameter": 0.9, "slope_cm-1_per_GPa": 1.8, "kinetic_energy_and_motion": "O 98%"}, {"frequency_cm-1": 522, "symmetry": "B1g", "allowed_in": "Raman", "gruneisen_parameter": 2.23, "slope_cm-1_per_GPa": 4.4, "kinetic_energy_and_motion": "O 84%, Al 16%; stretches Al–O"}, {"frequency_cm-1": 537, "symmetry": "Ag", "allowed_in": "Raman", "gruneisen_parameter": 1.84, "slope_cm-1_per_GPa": 3.8, "kinetic_energy_and_motion": "O 72%, Al 28%; stretches Al–O"}, {"frequency_cm-1": 539, "symmetry": "Au", "allowed_in": "neither Raman nor infrared", "gruneisen_parameter": 1.63, "slope_cm-1_per_GPa": 3.4, "kinetic_energy_and_motion": "O 91%; stretches Ta–O and Al–O"}, {"frequency_cm-1": 541, "symmetry": "B1g", "allowed_in": "Raman", "gruneisen_parameter": 1.93, "slope_cm-1_per_GPa": 4.0, "kinetic_energy_and_motion": "Al 74%, O 25%; stretches Al–O"}, {"frequency_cm-1": 542, "symmetry": "B3u", "allowed_in": "infrared", "gruneisen_parameter": 2.0, "slope_cm-1_per_GPa": 4.1, "kinetic_energy_and_motion": "O 73%, Al 26%; stretches Al–O"}, {"frequency_cm-1": 543, "symmetry": "B3g", "allowed_in": "Raman", "gruneisen_parameter": 2.12, "slope_cm-1_per_GPa": 4.4, "kinetic_energy_and_motion": "O 67%, Al 32%; stretches Al–O"}, {"frequency_cm-1": 552, "symmetry": "B3g", "allowed_in": "Raman", "gruneisen_parameter": 1.88, "slope_cm-1_per_GPa": 4.0, "kinetic_energy_and_motion": "Al 53%, O 46%; stretches Al–O"}, {"frequency_cm-1": 554, "symmetry": "B1u", "allowed_in": "infrared", "gruneisen_parameter": 1.63, "slope_cm-1_per_GPa": 3.4, "kinetic_energy_and_motion": "O 84%; stretches Al–O"}, {"frequency_cm-1": 593, "symmetry": "Au", "allowed_in": "neither Raman nor infrared", "gruneisen_parameter": 2.05, "slope_cm-1_per_GPa": 4.6, "kinetic_energy_and_motion": "O 89%; stretches Al–O and Ta–O"}, {"frequency_cm-1": 598, "symmetry": "B2u", "allowed_in": "infrared", "gruneisen_parameter": 1.96, "slope_cm-1_per_GPa": 4.5, "kinetic_energy_and_motion": "O 93%; stretches Al–O and Ta–O"}, {"frequency_cm-1": 607, "symmetry": "B2g", "allowed_in": "Raman", "gruneisen_parameter": 1.68, "slope_cm-1_per_GPa": 3.9, "kinetic_energy_and_motion": "O 86%; stretches Al–O"}, {"frequency_cm-1": 618, "symmetry": "B1u", "allowed_in": "infrared", "gruneisen_parameter": 2.04, "slope_cm-1_per_GPa": 4.8, "kinetic_energy_and_motion": "O 91%; stretches Ta–O and Al–O"}, {"frequency_cm-1": 621, "symmetry": "B3u", "allowed_in": "infrared", "gruneisen_parameter": 2.06, "slope_cm-1_per_GPa": 4.9, "kinetic_energy_and_motion": "O 95%; stretches Ta–O"}, {"frequency_cm-1": 629, "symmetry": "Ag", "allowed_in": "Raman", "gruneisen_parameter": 1.84, "slope_cm-1_per_GPa": 4.4, "kinetic_energy_and_motion": "O 99%; stretches Ta–O"}, {"frequency_cm-1": 638, "symmetry": "B2u", "allowed_in": "infrared", "gruneisen_parameter": 1.44, "slope_cm-1_per_GPa": 3.5, "kinetic_energy_and_motion": "O 98%; stretches Al–O and Ta–O"}, {"frequency_cm-1": 645, "symmetry": "Au", "allowed_in": "neither Raman nor infrared", "gruneisen_parameter": 1.52, "slope_cm-1_per_GPa": 3.7, "kinetic_energy_and_motion": "O 96%; stretches Ta–O and Al–O"}, {"frequency_cm-1": 744, "symmetry": "B3g", "allowed_in": "Raman", "gruneisen_parameter": 1.67, "slope_cm-1_per_GPa": 4.7, "kinetic_energy_and_motion": "O 96%; stretches Ta–O"}, {"frequency_cm-1": 746, "symmetry": "B1g", "allowed_in": "Raman", "gruneisen_parameter": 1.67, "slope_cm-1_per_GPa": 4.7, "kinetic_energy_and_motion": "O 98%; stretches Ta–O"}, {"frequency_cm-1": 790, "symmetry": "B2g", "allowed_in": "Raman", "gruneisen_parameter": 1.3, "slope_cm-1_per_GPa": 3.9, "kinetic_energy_and_motion": "O 91%; stretches Ta–O"}, {"frequency_cm-1": 843, "symmetry": "Ag", "allowed_in": "Raman", "gruneisen_parameter": 1.3, "slope_cm-1_per_GPa": 4.2, "kinetic_energy_and_motion": "O 97%; stretches Ta–O"}, {"frequency_cm-1": 845, "symmetry": "B2u", "allowed_in": "infrared", "gruneisen_parameter": 1.29, "slope_cm-1_per_GPa": 4.2, "kinetic_energy_and_motion": "O 100%; stretches Ta–O"}, {"frequency_cm-1": 855, "symmetry": "Au", "allowed_in": "neither Raman nor infrared", "gruneisen_parameter": 1.21, "slope_cm-1_per_GPa": 3.9, "kinetic_energy_and_motion": "O 80%, Al 18%; stretches Al–O and Ta–O"}, {"frequency_cm-1": 870, "symmetry": "B2g", "allowed_in": "Raman", "gruneisen_parameter": 1.28, "slope_cm-1_per_GPa": 4.2, "kinetic_energy_and_motion": "O 99%; stretches Ta–O"}], "bulk_modulus_GPa": 262, "percent_change_of_axes_for_1_percent_of_volume": {"a": 0.33, "b": 0.34, "c": 0.33}}, "structure": {"cell": {"a": 4.473, "b": 11.286, "c": 4.759}, "sites": [["Al", "4c", 0, 0.0651, 0.25], ["Ta", "4c", 0, 0.3319, 0.25], ["O", "8d", 0.2261, 0.1873, 0.081], ["O", "8d", 0.2329, 0.0573, 0.5771]], "relaxed_in": "r²SCAN", "starting_structure": "a measured one from the Crystallography Open Database"}, "ground_state": {"method": "r²SCAN", "program": "dft", "energy_above_hull_meV_per_atom": 0, "magnetic_order": "none"}, "notes_on_the_results": {"notes": ["A separate calculation of its harmonic spectrum, by frozen waves, found no imaginary mode at its own wavevectors."]}, "run_times": {"this_property": ["r²SCAN relaxation in a fixed cell, 6 runs (24 atoms, 168 k-points): from 12 s (3 steps) to 22 s (5 steps) on 16 vCPUs (AMD EPYC), summing to 1.7 min.", "r²SCAN DFPT Γ-point phonons with their ground state, 3 runs (24 atoms, 40 k-points): 29 to 32 s each on 16 vCPUs (AMD EPYC), summing to 92 s.", "Together these used 51 vCPU-minutes."]}}